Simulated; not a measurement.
{"material": "amorphous LaAlO₃", "defect": "interstitial Na", "method": "These results are calculated by density functional theory, in the hybrid HSE06 unless a key names another functional. The film is modelled by 6 periodic cells, with no surface, which were chosen from 8 for a low energy and a wide gap. First the learned potential PET-MAD-S 1.6 quenched them from the melt at about 60 K/ps, with springs to keep hot anions from pairing. r²SCAN then aged each by keeping whichever of over 100 local disturbances lowered it, and r²SCAN+rVV10 relaxed it to zero stress. Plain r²SCAN then relaxed its atoms once more. Each site is a random hollow of a cell. The film only relaxes about the defect, and isn't melted or annealed with it, so an impurity that was there during growth may be bonded otherwise. The search can move the defect by a bond or more, and to another place at each charge. Our plane-wave PAW DFT code relaxed each charge at fixed volume and spin, first in r²SCAN (500 eV) from distorted starts and from the neighbouring charges' structures, and then in HSE06 (450 eV) from the best of those, at the k-point (¼, ¼, ¼), with Γ too for the band edges. Spin–orbit coupling and zero-point motion are left out. Charged cells have Kumagai and Oba's correction, and vertical levels that of Gake et al., both in our own code, with the film's dielectric constants from perturbation theory in r²SCAN, at Γ in one to three of its cells.", "known_error": "In our tests, mostly on vacancies, H and main-group guests in oxides and nitrides, a site's thermodynamic level in HSE06 moved by 0.05 eV in VASP at the same structures (root mean square), by 0.2 in a cell four times as large, and by 0.2 with 60% more starts, which moved a mean of six sites by 0.1. Most hardly moved, and a few by 1 eV or more. Those starts moved HSE06's vertical levels by 0.4 eV, and formation energies in both HSE06 and r²SCAN by 0.2, apart from two sites in Si₃N₄. Where we compared them, HSE06's gaps of such cells lay from about 1.5 eV under measured ones (SiO₂ and AlN) to about 1 over (Nb₂O₅), so whether a level near an edge is in a real film's gap isn't settled.", "check_against_measurements": "In HSE06, eleven vertical levels in amorphous oxides were 0.9 eV from measured absorption, photoemission and detrapping energies (root mean square), which misses our bar of 0.6, though an absorption also has the attraction that these leave out. The error in a change was 1.2 eV, against 2.1 for predicting none. HSE06's thermodynamic levels in two silicate glasses failed against redox potentials in melts: under 80% of pairs were in order, and changes were worse than predicting none. A melt compensates each charge and these cells don't, and the errors follow the defect's charge, by about 1 eV for each unit.", "definitions": "A level is the Fermi level at which two relaxed charges are equal in energy, whatever barrier lies between them. A vertical level keeps the atoms of its first charge, and has no attraction between electron and hole. Each method's edges are its own highest filled and lowest empty levels of the same cell with nothing added. They can be tail states, and they and the film's own traps can lie on the miscoordinated atoms that a fast quench leaves. U is the level at which a charge gains an electron less that at which it loses one. It is given only at sites where every carrier is on or beside the defect, and the spin on the Na changes in both steps with no bond between anions made or broken, so its mean needn't be the difference of the mean levels. A carrier counts as spread if under about half of it lies in a sphere of 15 atoms' volume. So small a cell can't hold a shallow, hydrogen-like state. A state with no unpaired electron is spin-restricted. Each method has its own state of each charge, which is the lowest that it found, except that one with a spread carrier has to be 0.7 eV lower to count, and one with a carrier trapped elsewhere 0.5 eV. Charges that weren't tried can be lower, as the film itself can trap further carriers. A bond is any contact within 0.45 Å of the covalent radii's sum that no third atom bridges at over 80°. Formation energies have the Fermi level at the method's own valence edge, and exchange atoms with bcc Na. They leave out what the glass itself gained, where undoing the defect shows a gain. If the Na held all the change, its formal valence would be the charge. An atom's spin or share is that in its Voronoi cell.", "charges_tried": ["+1", "0"], "site": "6 of 6", "place_angstrom": [2.94, 5.04, 0.38], "the_host_cells_atoms_by_number_of_bonds_in_r2scan": {"Al": {"4": 16, "5": 5}, "La": {"6": 9, "7": 7, "8": 5}, "O": {"3": 21, "4": 41, "5": 1}}, "structure_before_relaxing_made_from_the_r2scan_host": {"lattice_angstrom": [[11.279, -0.109, -0.594], [-0.114, 11.239, 0.121], [-0.589, 0.108, 11.997]], "positions_angstrom": {"Al1": [9.94, 8.57, 10.46], "Al2": [1.31, 3.86, 5.98], "Al3": [10.45, 3.43, 3.3], "Al4": [5.85, 9.24, 1.19], "Al5": [0.14, 8.69, 5.21], "Al6": [9.59, 3.07, 6.33], "Al7": [3.1, 6.09, 8.29], "Al8": [7.46, 5.96, 12.18], "Al9": [9.51, 1.26, 1.74], "Al10": [6.97, 2.63, 9.95], "Al11": [7.73, 1.95, 4.01], "Al12": [1.02, 6.56, 10.64], "Al13": [4.09, 8.03, -1.28], "Al14": [3.2, 5.83, 5.51], "Al15": [5.57, 4.39, 4.13], "Al16": [6.9, 6.48, 2.33], "Al17": [8.65, 10.23, 0.07], "Al18": [3.39, 0.26, 1.31], "Al19": [0.38, 6.06, 7.49], "Al20": [2.9, 1.43, 7.67], "Al21": [5.07, 5.32, 10.15], "La22": [3.29, 6.24, 1.86], "La23": [3.0, 9.24, 7.44], "La24": [2.47, 3.36, 10.62], "La25": [6.49, 8.39, 9.4], "La26": [5.67, 3.47, 7.23], "La27": [9.36, 8.52, 7.25], "La28": [5.06, 0.09, 10.19], "La29": [9.08, 5.77, 5.07], "La30": [-0.38, 6.76, 2.0], "La31": [3.41, 9.26, 3.7], "La32": [6.19, -0.03, 6.46], "La33": [8.96, 0.56, 8.91], "La34": [5.91, 2.95, 1.12], "La35": [8.55, 9.72, 3.63], "La36": [10.47, 3.39, 11.4], "La37": [0.28, 0.66, 5.88], "La38": [0.44, 10.24, 2.09], "La39": [1.14, 11.13, 10.22], "La40": [2.35, 2.95, 2.93], "La41": [5.87, 7.34, 5.69], "La42": [8.49, 5.42, 9.06], "O43": [10.05, 6.24, 7.57], "O44": [7.8, 10.11, 7.71], "O45": [4.28, 4.52, 11.52], "O46": [10.02, 9.05, 0.05], "O47": [1.57, 4.68, 1.62], "O48": [5.45, 8.87, -0.49], "O49": [0.56, 2.77, 4.67], "O50": [4.42, 1.54, 6.82], "O51": [6.34, 4.17, 9.41], "O52": [10.55, 2.68, 1.72], "O53": [10.29, 0.15, 2.89], "O54": [5.69, 7.78, 2.22], "O55": [6.78, 5.72, 3.92], "O56": [6.08, 1.93, 11.24], "O57": [4.24, 6.98, 9.54], "O58": [7.68, 0.33, 4.65], "O59": [6.68, 1.51, 8.58], "O60": [2.32, 4.55, 4.65], "O61": [10.34, 9.75, 5.46], "O62": [2.46, 0.36, 2.83], "O63": [4.8, 9.48, 5.58], "O64": [2.11, 10.65, 0.44], "O65": [2.74, 9.44, 9.84], "O66": [7.03, 6.85, 7.61], "O67": [8.15, 7.94, 5.11], "O68": [3.2, 1.43, 9.42], "O69": [1.76, 11.21, 7.68], "O70": [3.74, 1.91, 0.81], "O71": [6.9, 5.05, 1.28], "O72": [7.93, 1.84, 2.27], "O73": [5.0, 10.03, 8.38], "O74": [-0.17, 7.5, 11.46], "O75": [1.76, 8.05, 2.31], "O76": [3.71, 7.02, 6.89], "O77": [9.73, 0.44, 0.22], "O78": [6.35, 2.88, 4.53], "O79": [10.95, 4.28, 6.1], "O80": [9.6, 5.23, -0.3], "O81": [10.29, 5.15, 3.21], "O82": [9.19, 2.9, 4.52], "O83": [7.48, 9.91, 1.35], "O84": [4.47, 4.18, 2.79], "O85": [6.51, 6.32, 10.75], "O86": [10.36, 9.87, 9.31], "O87": [1.48, 6.78, 8.87], "O88": [7.29, 10.44, 10.52], "O89": [0.49, 1.96, 10.84], "O90": [10.61, 8.47, 3.05], "O91": [1.66, 9.57, 5.23], "O92": [8.7, 2.83, 9.94], "O93": [10.01, 1.5, 6.92], "O94": [2.48, 7.03, 11.57], "O95": [4.65, 10.42, 1.75], "O96": [8.7, 7.77, 9.56], "O97": [3.88, 4.6, 8.82], "O98": [0.07, 7.25, 6.17], "O99": [4.83, 4.97, 5.63], "O100": [0.63, 4.86, 10.64], "O101": [8.22, 4.0, 6.88], "O102": [8.39, 7.03, 1.53], "O103": [3.68, 6.97, 4.21], "O104": [1.99, 5.31, 6.94], "O105": [1.78, 2.51, 6.96], "Na106": [2.94, 5.04, 0.38]}}, "gap_in_hse06_ev": 5.2, "gap_in_r2scan_ev": 4.15, "levels": [{"charges": "+1/0", "above_valence_edge_in_hse06_ev": 4.61, "below_conduction_edge_in_hse06_ev": 0.59, "above_valence_edge_in_r2scan_ev": 3.94}], "states_in_hse06": [{"charge": "+1", "unpaired_electrons": 0, "lowest_of_the_charges_tried_at_fermi_levels": "below 4.61 eV", "formation_energy_in_r2scan_ev": -2.11, "correction_included_in_hse06_ev": 0.2, "bonds_of_the_added_Na": "O at 2.14, O at 2.34, O at 2.37, O at 2.60 Å", "other_minima": [{"uncorrected_energy_over_this_in_hse06_ev": 0.11, "unpaired_electrons": 0}, {"uncorrected_energy_over_this_in_hse06_ev": 0.35, "unpaired_electrons": 0}], "unpaired_electrons_tried_in_either_method": [0], "starts": {"HSE06": 3, "r²SCAN": 10}, "largest_force_ev_per_angstrom": 0.025, "relaxed_positions_of_atoms_that_moved_over_0.15_angstrom": {"La24": [0.69, 3.11, 8.88], "La33": [9.03, 0.56, 9.08], "La37": [0.37, 0.6, 5.73], "O50": [4.47, 1.5, 6.97], "O64": [2.07, 10.79, 0.49], "O68": [2.78, 1.65, 9.41], "O70": [3.76, 1.9, 1.08], "O89": [-0.08, 1.76, 10.46], "O93": [10.19, 1.69, 7.04], "O97": [3.99, 4.62, 8.7], "O100": [0.66, 4.7, 10.57], "Na106": [3.33, 3.15, -0.85]}}, {"charge": "0", "unpaired_electrons": 1, "carriers": "on or beside the defect", "lowest_of_the_charges_tried_at_fermi_levels": "above 4.61 eV", "formation_energy_in_r2scan_ev": 1.82, "bonds_of_the_added_Na": "O at 2.14, O at 2.28, O at 2.29, O at 2.35, O at 2.69 Å", "atoms_with_most_spin": [{"atom": "La40", "spin": 0.21, "from_the_added_atom_angstrom": 3.2, "bonds": "O at 2.35, O at 2.38, O at 2.40, O at 2.44, O at 2.45 Å"}, {"atom": "Na106", "spin": 0.18}, {"atom": "La36", "spin": 0.15, "from_the_added_atom_angstrom": 3.5, "bonds": "O at 2.37, O at 2.38, O at 2.43, O at 2.48, O at 2.49, O at 2.83 Å"}], "unpaired_electrons_tried_in_either_method": [1], "starts": {"HSE06": 2, "r²SCAN": 27}, "largest_force_ev_per_angstrom": 0.017, "relaxed_positions_of_atoms_that_moved_over_0.15_angstrom": {"Al4": [5.78, 8.99, 1.28], "Al5": [-0.04, 8.74, 5.12], "Al8": [7.44, 5.67, 12.07], "Al10": [7.18, 2.64, 9.85], "Al13": [4.1, 7.91, -1.16], "Al14": [3.15, 6.03, 5.56], "Al15": [5.53, 4.48, 4.0], "Al16": [6.85, 6.23, 2.15], "Al17": [8.58, 10.07, 0.17], "Al18": [3.65, 0.06, 1.4], "Al20": [3.07, 1.31, 7.27], "Al21": [5.1, 5.12, 10.0], "La22": [3.06, 6.74, 2.27], "La23": [3.1, 9.26, 7.76], "La24": [2.25, 3.19, 9.62], "La25": [6.5, 8.31, 9.54], "La26": [5.82, 3.59, 7.03], "La28": [5.23, 0.18, 10.29], "La30": [-0.53, 6.64, 1.92], "La31": [3.4, 10.0, 4.26], "La32": [6.38, 0.0, 6.69], "La33": [9.29, 0.65, 8.91], "La34": [5.79, 2.71, 0.93], "La35": [8.38, 9.79, 3.76], "La36": [10.63, 3.35, 11.38], "La37": [0.19, 0.66, 5.72], "La38": [0.21, 10.1, 2.25], "La39": [1.32, 11.08, 10.71], "La40": [2.36, 3.14, 2.97], "O44": [8.01, 10.19, 7.83], "O45": [4.2, 4.04, 11.08], "O46": [9.96, 8.91, 0.09], "O47": [1.44, 4.96, 1.75], "O50": [4.66, 1.68, 6.72], "O51": [6.45, 4.1, 9.25], "O53": [10.14, 0.21, 3.03], "O54": [5.59, 7.41, 2.03], "O56": [6.44, 1.99, 11.25], "O58": [7.58, 0.43, 4.73], "O59": [6.88, 1.48, 8.56], "O60": [2.26, 4.78, 4.66], "O62": [3.33, 0.91, 2.91], "O63": [4.99, 9.56, 5.76], "O64": [1.98, 10.73, 0.95], "O65": [2.62, 9.26, 9.99], "O67": [8.1, 8.0, 5.25], "O68": [3.07, 1.01, 9.04], "O69": [2.3, 11.13, 6.6], "O70": [4.47, 0.79, 0.07], "O71": [6.88, 4.75, 1.15], "O73": [5.06, 9.94, 8.54], "O75": [1.3, 8.04, 2.28], "O77": [9.68, 0.26, 0.38], "O80": [9.6, 5.04, -0.44], "O83": [7.39, 9.74, 1.46], "O84": [4.43, 4.31, 2.65], "O85": [6.48, 6.13, 10.68], "O86": [10.56, 9.89, 9.49], "O88": [7.24, 10.33, 10.63], "O89": [0.33, 1.84, 10.36], "O90": [10.19, 8.31, 3.16], "O91": [1.12, 9.91, 4.51], "O92": [8.9, 2.88, 9.83], "O94": [2.48, 6.95, 11.72], "O95": [4.48, 9.88, 2.09], "O97": [4.03, 4.63, 8.54], "O98": [0.25, 7.41, 6.19], "O99": [4.79, 5.14, 5.49], "O100": [0.87, 4.76, 10.69], "O101": [8.28, 4.09, 6.77], "O102": [8.3, 6.79, 1.33], "O103": [3.46, 7.41, 4.44], "O105": [1.92, 2.61, 7.05], "Na106": [3.18, 4.64, 0.29]}}]}